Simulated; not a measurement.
{"formula": "Sc2Ru2Ga", "space_group": "P4/mbm", "property": "Bader charges", "method": {"name": "r²SCAN, with Bader's analysis of the density", "program": "our DFT code", "known_error": "In our tests on over 100 crystals, our DFT code's and VASP's mean charges of an element differed by 0.01 e in the median, and by about 0.3 e at most, in perchlorates, where our DFT code's match a calculation with all the electrons."}, "notes": ["A Bader charge is not an oxidation state: in a salt it's usually smaller, and in an alloy it also counts how the atoms share the space.", "Our own script averages the atoms' charges, and gives any maximum of the density on a bond between two like atoms of a non-metal or metalloid to those atoms.", "Electrons between the atoms, as in an electride, count as an atom's unless the density has a maximum there."], "structure": {"cell": {"a": 6.564, "c": 3.992}, "sites": [["Sc", "4g", 0.1717, 0.6717, 0], ["Ru", "4h", 0.3579, 0.8579, 0.5], ["Ga", "2b", 0, 0, 0.5]], "relaxed_in": "r²SCAN", "starting_structure": "a calculated one from the Alexandria database"}, "values": {"mean_charges_e": {"Sc": 1.53, "Ru": -1.42, "Ga": -0.22}, "mean_basin_volumes_Å3": {"Sc": 11.0, "Ru": 23.0, "Ga": 18.0}}, "ground_state": {"method": "r²SCAN", "program": "our DFT code", "energy_above_hull_meV_per_atom": 75, "magnetic_order": "none"}, "run_times": {"this_property": ["Our DFT code, r²SCAN single point with Bader charges (10 atoms, 504 k-points): 34 s on 4 vCPUs (Intel Xeon)."]}}